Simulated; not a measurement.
{"formula": "CuPuH2Cl8", "space_group": "P-1", "property": "magnetic ground state among collinear orders", "method": {"name": "r²SCAN+rVV10", "program": "dft", "known_error": "On compounds of Ce, Yb and the actinides in our tests, it told rightly whether a magnet has a net moment or is an antiferromagnet in 29 of 41, and gave moments to 30 of 43 that have no magnetic order."}, "notes": ["The moments are spins alone, and a site's is that within a sphere whose radius is about 0.4 of its atom's shortest bond.", "A label such as Cl1 counts that element's sites, in the structure's order.", "The values with spin–orbit coupling rest on a further run, with no atom moved and the spins started along c. All the others leave it out. A small change in an actinide's spin doesn't show that the coupling matters little.", "r²SCAN binds monovalent Cu in halides too weakly against divalent Cu and the metal, by 0.3 to 0.5 eV for each Cu atom in our tests against measurement. So it makes the real CuCl, CuBr and CuI unstable, and halides with less Cu too stable.", "A partly filled 5f shell has several states in r²SCAN, and a calculation can end in one that is up to 0.1 eV per atom above the lowest, with another gap and another ranking of the magnetic orders.", "The moments on plutonium are the spins alone, without the orbital moment, which opposes the spin and is usually as large or larger. The real moments on plutonium, and their order, may be quite different, or they may vanish.", "r²SCAN puts the filled 5f levels of plutonium too high and the empty ones too low, so the real gap may be much wider than r²SCAN's, as it was by 1.5 to 2 eV in our tests of three dioxides.", "With spin–orbit coupling a gap in r²SCAN+rVV10 is usually too narrow, so it needn't be nearer the real one than the gap without."], "caution": "Some of these results are doubtful; see the notes after them.", "structure": {"cell": {"a": 6.005, "b": 7.333, "c": 7.308, "alpha": 119.93, "beta": 87.53, "gamma": 89.57}, "sites": [["Cu", "1a", 0, 0, 0], ["Pu", "1c", 0, 0.5, 0], ["H", "2i", 0.2765, 0.9924, 0.3504], ["Cl", "2i", 0.2212, 0.697, 0.8334], ["Cl", "2i", 0.2236, 0.1361, 0.836], ["Cl", "2i", 0.2675, 0.6635, 0.2979], ["Cl", "2i", 0.2655, 0.1732, 0.3568]], "relaxed_in": "r²SCAN+rVV10", "starting_structure": "a calculated one from the Alexandria database"}, "values": {"magnetic_order": "ferrimagnetic", "kind_of_order_is_decided_in_this_method": true, "net_moment_μB_per_formula_unit": 3.0, "magnetisation_T": 0.13, "site_moments_μB": {"Cu": -0.58, "Pu": 3.87, "Cl1": -0.1, "Cl2": -0.1, "Cl3": -0.04}, "with_spin_orbit": {"sizes_of_spin_moments_μB": {"Cu": 0.57, "Pu": 3.69}, "net_spin_moment_μB_per_formula_unit": 2.87}, "without_it_on_the_same_k_points": {"sizes_of_spin_moments_μB": {"Cu": 0.58, "Pu": 3.87}, "net_spin_moment_μB_per_formula_unit": 3.0}, "list_of_orders": [{"order": "the ground state's order (spins opposed in all of the Cu–Pu pairs at 3.67 Å, none of the Cu–Cu pairs at 6.01 Å, all of the Cu–Pu pairs at 6.33 Å and none of the Cu–Cu pairs at 7.31 Å)", "energy_meV_per_magnetic_atom": 0}, {"order": "spins opposed in all of the Cu–Pu pairs at 3.67 Å, none of the Cu–Cu pairs at 6.01 Å, none of the Cu–Pu pairs at 6.33 Å and all of the Cu–Cu pairs at 7.31 Å", "energy_meV_per_magnetic_atom": 0.3}, {"order": "spins opposed in all of the Cu–Pu pairs at 3.67 Å, all of the Cu–Cu pairs at 6.01 Å, all of the Cu–Pu pairs at 6.33 Å and none of the Cu–Cu pairs at 7.31 Å", "energy_meV_per_magnetic_atom": 0.3}]}, "ground_state": {"method": "r²SCAN+rVV10", "program": "dft", "energy_above_hull_meV_per_atom": 35}, "notes_on_the_results": {"notes": ["By their coarse meshes of k-points, the list's energies can be several meV off.", "The lowest orders that were compared lie within 1 meV per magnetic atom of each other, so in this method the crystal would order only below about 10 K, if at all, unless other pairs of spins couple more strongly.", "The crystal's relaxation moved far from the starting structure.", "Spins are opposed in all of the Cu–Pu pairs at 3.67 Å.", "This is the lowest state found from 17 collinear starts. The list's distances and energies, per Cu or Pu atom, are from rougher runs with fewer k-points, on the structure relaxed from parallel spins. Some spins of a parallel start turned over by themselves, so there is no relaxed parallel state to compare with. The list leaves out further states, from +0.4 up."]}}